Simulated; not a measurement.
{"formula": "BaSr2F6", "space_group": "I4/mmm", "property": "orbital make-up of the electronic states", "method": {"name": "r²SCAN, with Löwdin's projections of the states", "program": "our DFT code", "known_error": "In our tests on 61 crystals, our DFT code and VASP agreed within 0.05 eV on a centre and 1 point on a share nine times in ten, but another choice of orbitals often changes a share by 10 to 60% of itself, and typically moves a centre by 0.1 eV, or by 0.3 for an early metal's d and 0.7 for a metal's p."}, "notes": ["Our DFT code projects the states on free atoms' orbitals, made orthogonal by Löwdin's method, and our own script averages over energy, so counts and shares are approximate.", "A shell's centre is the mean energy of the middle 80% of its filled states, over all its element's atoms, and its marks are the means around their 10% and 90% points. Its count includes its share of the bonds, so a formally empty shell has one too.", "What a shell has below the lowest energy that is counted, as in the 2s bands of N, O and F, is left out, so its count can be short.", "Energies are from the valence-band top, and states are counted down to −12 eV, or −17 for Ba 5p. A shell may have gaps between its marks, so its centre is a mean and needn't be a level. Weight in a distant band can pull a mark far out, and the centre too.", "The shares of the highest filled and the lowest empty state are means over any states that are degenerate with them. Those within 0.3 eV can differ, since a flatter band nearby can outweigh that state.", "The empty d shells of Ba and Sr are projected on for the shares, and not for the counts.", "The d shells of Ba and Sr are wide enough to take in part of the neighbours' states, so their weight in the filled states can be too high.", "These states are calculated without spin–orbit coupling, which would split Ba 5p.", "The remaining notes are on the crystal's structure and ground state.", "The gap of a halide in r²SCAN is typically 25 to 35% too narrow, by our tests."], "caution": "Some of these results are doubtful; see the notes after them.", "values": {"filled_shells": {"Ba 5p": {"electrons_per_atom": 5.9, "centre_eV": -8.04, "lower_mark_eV": -8.2, "upper_mark_eV": -6.2}, "F 2p": {"electrons_per_atom": 5.8, "centre_eV": -0.79, "lower_mark_eV": -1.5, "upper_mark_eV": -0.2}}, "shares_within_0.3_eV_of_the_valence_band_top_percent": {"F 2p": 96, "the rest": 3}, "shares_within_0.3_eV_of_the_conduction_band_bottom_percent": {"Ba 5d": 25, "F 2p": 5, "Sr 4d": 4, "the rest": 66}, "shares_of_the_highest_filled_state_percent": {"F 2p": 96, "the rest": 4}, "shares_of_the_lowest_empty_state_percent": {"Ba 5d": 12, "Sr 4d": 2, "F 2p": 2, "the rest": 84}}, "structure": {"cell": {"a": 4.177, "c": 17.895}, "sites": [["Ba", "2a", 0, 0, 0], ["Sr", "4e", 0, 0, 0.3295], ["F", "4d", 0, 0.5, 0.25], ["F", "8g", 0, 0.5, 0.0904]], "relaxed_in": "r²SCAN", "starting_structure": "a calculated one from the Alexandria database"}, "ground_state": {"method": "r²SCAN", "program": "our DFT code", "energy_above_hull_meV_per_atom": 14, "magnetic_order": "none"}, "notes_on_the_results": {"notes": ["The highest energy at which Ba 5p holds most of the states is −7.64 eV, and the next band begins 5.70 eV above that.", "The rest of the states lies in shells that aren't named, such as most elements' outer s, or in no orbital, as between the atoms. At the conduction-band bottom it is so large that the named shells are a poor description. Most metals' empty p shells aren't projected on, so their neighbours' counts and shares take in part of that weight."]}, "run_times": {"this_property": ["Our DFT code, r²SCAN single point with density of states, 2 runs (9 atoms, 6×6×6 k-mesh, 14×14×14 k-mesh for the density of states): 12 to 13 s each on 16 vCPUs (AMD EPYC).", "Of these, the runs added for the analysis of the shells (methods run: r²SCAN) used 3.5 vCPU-minutes.", "Of these, the runs added for the analysis of the band edges (methods run: r²SCAN) used 3.2 vCPU-minutes.", "A calculation may also rest on runs that weren't added for it."]}}